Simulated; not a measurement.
{"what": "The passage of one K atom through monolayer 1H-WS₂ with one S vacancy in the upper face.", "series": ["Metals through monolayer 1H-WS₂ with one S vacancy in the upper face (the metal changes)", "K through openings in monolayer 1H-WS₂ (the opening changes)", "K through sheets with one chalcogen vacancy in the upper face (the sheet changes)"], "method": "Plane-wave PAW DFT in our DFT code, with a smooth cutoff about 330 eV, Gaussian smearing of 0.01 eV, a dipole correction and a search for lower electronic states at each minimum and top. Structures, and every value that names no other method, are from r²SCAN+rVV10 on Γ alone, at its own lattice constant. The values of HSE06+rVV10, rev-vdW-DF2, RPBE are single points at those structures, and not their own minima or saddles. HSE06's rVV10 has our DFT code's own fitted damping. RPBE has no dispersion. Each value under energies includes the change that r²SCAN+rVV10 gave on a Γ-centred 3×3 k-mesh. The periodic cell is neutral, with one guest, and the sheet free-standing, with no substrate, metal film or field. Energies are static, with no zero-point or thermal terms, and with collinear spin and no spin–orbit coupling.", "search": "The learned potential PET-MAD-S 1.6 proposed the structures: it dropped the atom on up to ten spots of each face (or of one, where they're alike) and put it at 16 random places in the sheet, all within 2.4 Å of the defect's middle, and relaxed 13 ways through, of which 2 had their minima relaxed in DFT. The minima and tops given here were then relaxed in r²SCAN+rVV10, with every atom free and the cell fixed, the tops by a climbing elastic band. The atom was also dropped into the widest channel in r²SCAN+rVV10 itself. The path is the lowest over all those hops, which may be joined through copies by symmetry. Hops that looked far lower than the highest weren't climbed. No path was tried on which the atom stays behind in place of one of the sheet's, so a lower route may exist.", "lab_check": "The barriers are unchecked, as we found no measured one for a metal's passage through a known opening. Against related measurements, mostly on supported sheets or bulk crystals, r²SCAN+rVV10 missed two of our marks. Taking a top under the free atom's energy plus 0.3 eV as passable, it gave 4 of 5 reported outcomes (3 of them inferred with DFT's help), but not the only one that was blocked, Au at bilayer silica. For K on graphene it gave a binding 46% (0.46 eV) stronger, and a height just over 7% lower, than those on graphite, against marks of 25% and 7%. It met our marks on 6 bond lengths in graphene's holes (1.2% off on average; 4 are EXAFS fits of N-doped carbon powders) and on adatoms' sites and magnetism (5 of 6 right, but not Co's site).", "known_errors": "The search can miss a lower path or minimum. A second one, with other random starts and twice the effort, moved 5 of 58 random cases' barriers by over 0.1 eV: one down by 0.4 eV (53%), and four up by 8 to 14%. Another learned potential led DFT to a barrier over 0.1 eV lower in 2 of 27 (by 4 to 5%), and to such a deeper minimum in 1 of 28 (by 7% of its binding). Cells about twice as large moved 10 barriers by 0.05 eV on average (1.5% of their mean, but 45% of the smallest), and their binding energies by up to 7%, though the cases that depend most on the k-mesh weren't among them. In 4 cases VASP, on the same structures, differed by up to 0.02 eV in the barrier (at most 8%) and up to 0.13 eV in the binding energy (29% of that one).", "definitions": "A minimum counts if the guest has pulled none of the sheet's atoms from its place and lies within 3.2 Å of the defect's axis, or else only where no other was found. A landing is the lowest such one that an atom dropped from that side relaxed into, which can lie within the sheet, or at which the proposed paths stopped at over 2.1 Å from the middle on that side, if the way from there has the same top. A barrier is the path's top over that landing, so it leaves out the energy to get away again afterwards. The binding energy is the free atom's and the empty sheet's, less that of the deepest minimum that counts, which needn't lie on the path. A height is over the sheet's middle plane, as that lies about the atom. The solid metal is bcc K.", "empty_sheet": {"cell": "W27S53", "unstrained_lattice_constant_A": 3.17, "faces_are_alike": false, "widest_straight_channel_radius_to_the_nuclei_A": 1.76, "cell_moment_muB": {"r²SCAN+rVV10": 0.0, "HSE06+rVV10": 0.0, "rev-vdW-DF2": 0.0, "RPBE": 0.0}, "highest_filled_and_lowest_empty_level_from_the_upper_vacuum_eV": {"r²SCAN+rVV10": [-5.93, -4.42], "HSE06+rVV10": [-6.2, -4.24]}, "about": "This is the lowest form that was found from starts near the plain cut. One whose atoms have hopped to other sites could be lower.", "largest_move_as_the_opening_relaxed_A": 0.14}, "free_atom_moment_muB": {"r²SCAN+rVV10": 1.0, "HSE06+rVV10": 1.0, "rev-vdW-DF2": 1.0, "RPBE": 1.0}, "energies": {"barrier_from_above_eV": {"r²SCAN+rVV10": 11.18, "HSE06+rVV10": 11.08, "rev-vdW-DF2": 10.85, "RPBE": 11.39}, "barrier_from_below_eV": {"r²SCAN+rVV10": 10.8, "HSE06+rVV10": 10.68, "rev-vdW-DF2": 10.48, "RPBE": 11.05}, "binding_energy_eV": {"r²SCAN+rVV10": 2.65, "HSE06+rVV10": 2.65, "rev-vdW-DF2": 2.31, "RPBE": 1.91}, "top_over_the_free_atom_eV": {"r²SCAN+rVV10": 8.53, "HSE06+rVV10": 8.43, "rev-vdW-DF2": 8.54, "RPBE": 9.48}, "deepest_minimum_over_the_solid_metal_eV": {"r²SCAN+rVV10": -1.73}, "top_over_the_solid_metal_eV": {"r²SCAN+rVV10": 9.45}, "deepest_minimum_over_an_adatom_on_the_perfect_sheet_eV": {"r²SCAN+rVV10": -1.17, "HSE06+rVV10": -1.25, "rev-vdW-DF2": -1.13, "RPBE": -1.17}, "top_over_an_adatom_on_the_perfect_sheet_eV": {"r²SCAN+rVV10": 10.01, "HSE06+rVV10": 9.83, "rev-vdW-DF2": 9.72, "RPBE": 10.23}}, "agreement": {"barrier_from_above": "The 4 functionals span 0.54 eV (5% of r²SCAN+rVV10's value), and agree on the sign.", "binding_energy": "The 4 functionals span 0.74 eV (28% of r²SCAN+rVV10's value), and agree on the sign.", "top_over_the_free_atom": "The 4 functionals span 1.05 eV (12% of r²SCAN+rVV10's value), and agree on the sign."}, "rates": {"about": "log₁₀ of the passages a second of an atom at the upper landing, by Arrhenius's law with an assumed, and not calculated, attempt frequency of 10¹³ per second. It leaves out getting away on the far side, and the atom's leaving by easier ways.", "at_100_C": {"r²SCAN+rVV10": -138.0, "HSE06+rVV10": -136.6, "rev-vdW-DF2": -133.5, "RPBE": -140.8, "spread_in_decades": 7.3}, "at_400_C": {"r²SCAN+rVV10": -70.7, "HSE06+rVV10": -70.0, "rev-vdW-DF2": -68.2, "RPBE": -72.3, "spread_in_decades": 4.0}}, "landing_from_above": {"height_A": 3.27, "nearest_neighbours_A": {"S": [3.4, 3.41, 3.5, 3.51, 3.52, 3.53], "W": [3.7, 3.72, 3.72]}, "guest_hirshfeld_moment_muB": 0.01, "guest_bader_charge_e": 0.88, "largest_move_of_a_sheet_atom_A": 0.08, "cell_moment_muB": {"r²SCAN+rVV10": 1.0, "HSE06+rVV10": 1.0, "rev-vdW-DF2": 1.0, "RPBE": 1.0}, "highest_filled_and_lowest_empty_level_from_the_upper_vacuum_eV": {"r²SCAN+rVV10": [-4.22, -3.63], "HSE06+rVV10": [-4.51, -3.46]}}, "landing_from_below": {"height_A": -4.03, "nearest_neighbours_A": {"S": [3.08, 3.08, 3.12]}, "guest_hirshfeld_moment_muB": 0.0, "guest_bader_charge_e": 0.9, "largest_move_of_a_sheet_atom_A": 0.08, "cell_moment_muB": {"r²SCAN+rVV10": 1.0, "HSE06+rVV10": 1.0, "rev-vdW-DF2": 1.0, "RPBE": 1.0}, "highest_filled_and_lowest_empty_level_from_the_upper_vacuum_eV": {"r²SCAN+rVV10": [-4.83, -4.24], "HSE06+rVV10": [-5.14, -4.06]}}, "top_of_the_path": {"height_A": -0.78, "nearest_neighbours_A": {"W": [2.45, 2.88, 2.88, 3.44, 3.45], "S": [2.5, 2.76, 2.76]}, "guest_hirshfeld_moment_muB": 0.04, "guest_bader_charge_e": 0.61, "sheet_bonds_opened": ["S–W from 2.38 to 4.92 Å"], "sheet_bonds_made": ["S–W from 4.08 to 2.53 Å", "S–W from 4.02 to 2.50 Å"], "largest_move_of_a_sheet_atom_A": 1.62, "cell_moment_muB": {"r²SCAN+rVV10": 1.0, "HSE06+rVV10": 1.0, "rev-vdW-DF2": 1.0, "RPBE": 1.0}, "highest_filled_and_lowest_empty_level_from_the_upper_vacuum_eV": {"r²SCAN+rVV10": [-5.2, -4.8], "HSE06+rVV10": [-5.39, -4.71]}, "energy_of_bending_the_sheet_alone_eV": 7.87}, "path": {"about": "From above to below, in r²SCAN+rVV10, without the finer mesh. Energies count from the landing from above, and the images' include the smearing's entropy.", "steps": [{"minimum_eV": 0.0, "height_A": 3.27, "nearest_neighbours_A": {"S": [3.4, 3.41, 3.5, 3.51, 3.52, 3.53], "W": [3.7, 3.72, 3.72]}}, {"hop": "climbed", "top_eV": 11.1, "images_height_A": [3.27, 2.73, 2.07, 0.61, -0.78, -2.68, -3.75, -4.02, -4.05], "images_eV": [0.0, 2.41, 6.2, 9.56, 11.1, 7.96, 5.27, 0.39, 0.4], "images_cell_moment_muB": [1.0, 1.0, 1.0, 1.0, 1.0, 1.0, 1.0, 1.0, 1.0]}, {"minimum_eV": 0.4, "height_A": -4.05, "nearest_neighbours_A": {"S": [3.09, 3.09, 3.09]}}, {"hop": "not climbed, as it looked far lower than the highest"}, {"minimum_eV": 0.39, "height_A": -4.03, "nearest_neighbours_A": {"S": [3.08, 3.08, 3.12]}}], "crosses_this_far_from_the_axis_A": 0.9, "higher_paths_tops_eV": [11.55]}, "structures": {"about": "Cartesian positions in Å, from r²SCAN+rVV10, of the guest and of 24 of the sheet's atoms about its way.", "cell": [[14.265, 8.236, 0.0], [-14.265, 8.236, 0.0], [0.0, 0.0, 17.0]], "empty": ["W 3.14 -1.81 -0.03", "W 1.51 0.87 -0.09", "S 3.07 0.00 1.52", "S 3.16 0.02 -1.60", "W 4.73 0.92 0.00", "W -1.51 0.87 -0.09", "S 0.00 0.00 -1.70", "S -1.54 2.66 1.52", "S -1.60 2.73 -1.60", "W 0.00 3.63 -0.03", "S 1.54 2.66 1.52", "S 1.60 2.73 -1.60", "W 3.16 3.64 0.00", "S 4.74 2.74 1.58", "S 4.76 2.75 -1.55", "W -3.14 -1.81 -0.03", "S -1.54 -2.66 1.52", "S -1.56 -2.75 -1.60", "W 1.57 -4.56 0.00", "W 0.00 -1.75 -0.09", "S 1.54 -2.66 1.52", "S 1.56 -2.75 -1.60", "S -3.07 0.00 1.52", "S -3.16 0.02 -1.60"], "landing_from_above": ["K 0.08 -0.04 3.15", "W 3.14 -1.81 -0.03", "W 1.53 0.94 -0.13", "S 3.06 0.02 1.51", "S 3.18 0.00 -1.61", "W 4.74 0.92 0.00", "W -1.48 0.85 -0.08", "S 0.01 -0.01 -1.71", "S -1.51 2.65 1.53", "S -1.59 2.72 -1.59", "W 0.01 3.65 -0.04", "S 1.54 2.69 1.52", "S 1.61 2.78 -1.63", "W 3.16 3.66 0.00", "S 4.74 2.74 1.57", "S 4.76 2.75 -1.55", "W -3.15 -1.83 -0.04", "S -1.56 -2.68 1.53", "S -1.60 -2.78 -1.63", "W 1.57 -4.56 0.00", "W -0.06 -1.79 -0.13", "S 1.51 -2.66 1.51", "S 1.58 -2.75 -1.61", "S -3.06 -0.02 1.53", "S -3.16 0.01 -1.59"], "landing_from_below": ["K 1.65 0.92 -4.11", "W 3.13 -1.82 -0.03", "W 1.53 0.94 -0.12", "S 3.06 0.02 1.50", "S 3.19 0.00 -1.60", "W 4.74 0.92 -0.01", "W -1.49 0.85 -0.06", "S 0.00 -0.02 -1.69", "S -1.52 2.66 1.53", "S -1.59 2.72 -1.59", "W 0.00 3.65 -0.04", "S 1.54 2.68 1.52", "S 1.60 2.79 -1.62", "W 3.17 3.66 -0.01", "S 4.74 2.74 1.56", "S 4.77 2.75 -1.56", "W -3.15 -1.83 -0.04", "S -1.56 -2.68 1.53", "S -1.60 -2.78 -1.62", "W 1.57 -4.56 -0.01", "W -0.06 -1.79 -0.11", "S 1.51 -2.66 1.51", "S 1.58 -2.76 -1.61", "S -3.06 -0.02 1.54", "S -3.16 0.02 -1.59"], "top_of_the_path": ["K 0.97 0.56 -0.96", "W 3.24 -1.87 -0.07", "W 2.91 1.68 0.01", "S 3.31 -0.09 1.55", "S 3.57 -0.06 -1.61", "W 5.16 0.67 0.08", "W -1.86 0.65 -0.41", "S -0.84 -0.49 -2.33", "S -1.47 2.41 1.31", "S -1.55 2.71 -1.70", "W 0.00 3.74 -0.07", "S 1.58 2.91 1.55", "S 1.73 3.13 -1.61", "W 3.16 4.14 0.08", "S 4.63 2.67 1.57", "S 4.69 2.71 -1.42", "W -3.34 -1.93 -0.13", "S -1.68 -2.68 1.41", "S -1.89 -3.02 -1.76", "W 1.54 -4.47 -0.05", "W -0.36 -1.93 -0.41", "S 1.35 -2.48 1.31", "S 1.57 -2.70 -1.70", "S -3.16 -0.12 1.41", "S -3.56 -0.13 -1.76"]}, "run_times": ["relaxation with r²SCAN+rVV10 in our DFT code (3 atoms): 5 s on 8 vCPUs (AMD EPYC).", "starting structures, relaxed by the learned potential PET-MAD-S 1.6 (80 atoms): 53 s on 4 vCPUs (AMD EPYC).", "r²SCAN+rVV10 relaxations in our DFT code, with searches for lower electronic states, 24 runs (80 to 81 atoms): 63 to 205 s each on 16 vCPUs (AMD EPYC).", "a search for resting places and paths, by the learned potential PET-MAD-S 1.6 (81 atoms): 1,073 s on 8 vCPUs (Intel Xeon).", "r²SCAN+rVV10 climbing elastic band in our DFT code, with a search for lower electronic states at its top, 2 runs (81 atoms): 760 to 878 s each on 16 vCPUs (AMD EPYC).", "single points in our DFT code, with searches for lower electronic states, by r²SCAN+rVV10, rev-vdW-DF2, RPBE, 5 runs (1 to 81 atoms): 65 to 592 s each on 16 vCPUs (AMD EPYC).", "HSE06+rVV10 single point in our DFT code, started from r²SCAN+rVV10's, with searches for lower electronic states, 5 runs (1 to 81 atoms): 12 to 56 s each on one H200.", "single points in our DFT code, with searches for lower electronic states, by r²SCAN+rVV10 (80 atoms): 383 s on 16 vCPUs (AMD EPYC).", "r²SCAN+rVV10 relaxation of the solid metal in our DFT code (1 atoms): 13 s on 8 vCPUs (AMD EPYC)."]}